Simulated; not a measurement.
{"property": "capture of carriers at a defect's level", "host": "α-quartz SiO₂", "formula": "SiO2", "space_group": "P3_221", "defect": "an interstitial F", "symbol": "F_i", "level": "(+1/0)", "method": "Every value is calculated by DFT, and not measured, in our plane-wave PAW DFT code. Each is under its method's name: the screened hybrid HSE06; DD-r²SCAN, which is r²SCAN with a share of 1/ε∞ = 0.417 of unscreened exact exchange; the middle-range hybrid HISS; or plain r²SCAN, whose gap is too narrow. The cell has 144 sites, on r²SCAN's lattice, with one mean-value k-point and smooth cutoffs centred on 510 eV (HSE06 and HISS) and 570 eV (DD-r²SCAN and r²SCAN). Each charge's start came from a search of many sites, shapes and spins in r²SCAN and HSE06, on an earlier build. HSE06 relaxed those starts. To find two states that a downhill path joins, one charge's structure is then given the other charge and relaxed. Each method relaxed both states at those spins, and followed each along the line through the minima, with closed shells kept unpolarised. Lower electronic states were searched for at both minima's structures, and not at the other points. The points take a looser SCF tolerance than the default, which moved a test's energy by under 0.2 meV. Where the carrier leaves its orbital on the defect, the difference of the two curves is extended as a straight line. Levels have Kumagai and Oba's correction (Phys. Rev. B 89, 195205), and count from that method's own band edges. The ions beyond the cell are added, as a second vibration that a point charge displaces, to the relaxation energies, Huang–Rhys factors, light, barriers and cross-sections. Cross-sections follow Alkauskas, Yan and Van de Walle (Phys. Rev. B 90, 075202), on each method's anharmonic curves. All take HSE06's electron–phonon coupling with the bands within 26 meV of the edge, uncorrected for the cell's charge, and a point charge's Sommerfeld factor at HSE06's harmonic mean mass. That analysis is by our own code. There is no spin–orbit coupling, dispersion term, vibrational entropy or narrowing of the gap by vibrations.", "lab_check": {"result": "This kind missed most of the marks that were set before it was compared with measurements. Only its levels passed. The figures are HSE06's, mostly for Si, Ge and GaN, and no gate oxide or silicon nitride was checked.", "levels": "Passed in HSE06 and DD-r²SCAN, and missed in the other two. 55 of 57 were found, and missed by 0.13 eV on average (10% of the gap), and by up to 0.67. DD-r²SCAN's missed by 0.13, HISS's by 0.18 and r²SCAN's by 0.28. Differences within a host missed by 0.14 eV, which is 90% of their mean size, though those over 0.2 eV had the right sign in 93% of pairs. The only three in oxides (Ga₂O₃ and ZnO) were all about 0.4 eV too shallow (34 to 71% of their depth). HSE06's gaps of GaN and AlN are 8% too narrow, and the other hybrids' 5 to 16% too wide. Oxides' gaps may be further off.", "relaxation_energies": "Missed. 20 were too large by 0.17 eV on average (53% of the measured mean), as an offset and not a factor, and the other hybrids' were larger still. In GaN about 0.07 eV of that comes from how the measured ones are defined. Changes within a host were good to 28%, and those over 0.1 eV had the right sign in 96% of pairs. Ten phonon energies were 37% too low, largely as they leave out the ions beyond the cell.", "light": "Missed. All 16 energies were too low, by 0.45 eV on average (17%; DD-r²SCAN's missed by 12% and HISS's by 11%) and by up to 1.3 in ZnO, though changes over 0.2 eV within a host all had the right sign. Ten widths in GaN were within 11% on average, but their order was unreliable.", "cross_sections": "Missed badly. 30 of 44 got a value. The 16 that release under three times their relaxation energy were off by a median factor of 10, and by up to 10⁵. The other 14 were off by a median factor of about 6,000, and by up to 10¹⁰ or more, nearly all too low, as were all 7 at attractive centres.", "barriers": "Missed. The cross-sections' own had a value for only 11, which missed by 0.02 eV on average, or as much as their size. Of the 16 classical barriers on the curves, 8 were under 0.1 eV, and the rest were 0.12 to 2.3 eV. So a high barrier or a small cross-section here doesn't show that the real capture is slow."}, "known_error": "A random sample, of 69 levels of 25 defects, was repeated in HSE06 in a cell about twice as large, at one k-point. In gaps over 2 eV the levels moved by 0.3% of the gap on average, the relaxation energies by 1.5% of their mean and the barriers by 5% of theirs. In narrower gaps those were 1.3%, 7% and 27%, the last mostly in a few cases. Cross-sections typically moved under twofold, but at worst by over 10⁵ (in Ge). By the later, fuller set of those repeats, about one in nine distances between the minima, and one in seven Huang–Rhys factors, moved by 10% or more. Searching 26 crossings in all coordinates changed their barriers by about 20% of their mean, and lowered 5 by over 0.1 eV. In a small cell, VASP's HSE06 repeated 172 sums of the two relaxation energies to 0.3% of their mean in the wider gaps, and to 0.5% in the narrower. In one more it ended in another electronic state, and was 55% higher. A barrier that rests on an extended curve is rough. Searching 61 defects again, with three times the random moves, found a lower state at 7 of their 183 stable charges (4%).", "definitions": "Q is the mass-weighted distance along the straight line from the higher charge's minimum (x = 0) to the lower's (x = 1). A charge's relaxation energy is its energy at the other's structure above its own minimum. Its phonon energy is from the cell's curvature along Q about that minimum, and its Huang–Rhys factor counts the phonons in its relaxation. A barrier on the curves is the least classical energy at which the two states meet, with the carrier at its band's edge. Tunnelling or a crossing off the line can make a real activation energy far lower, and a repulsive centre's field adds to it. Marcus's is (released − λ)²/4λ, for the mean relaxation energy λ, where the two are within twofold. A capture is inverted if it releases more than the final charge's relaxation energy. Light's energies are vertical ones, between the level and that band's edge. They're given where they lie in the gap and both charges keep the carrier on the defect, and don't show that it glows. A width is at half height, for a Gaussian. It takes one vibration along the line for all those in the cell, and so is narrower than they would give wherever soft and stiff ones both take part. A cross-section is for direct capture by many phonons alone, into one final structure, and is the coefficient over √(3kT/m), with the density-of-states mass. It leaves out capture through excited or hydrogen-like states, other vibrations, Auger capture and light, so a real one can be far larger. The carrier is taken to be in its band, though many oxides trap holes by themselves. A host's atom between the sites, with an empty site beside it, has sometimes just swung aside by about 1 Å, with its bonds whole. A small v is a vacancy.", "notes_with_values_in_HSE06_unless_they_name_another_method": ["Some of these results are doubtful; see the notes after them."], "band_gap_eV": {"HSE06": 7.82, "DD-r²SCAN": 10.58, "HISS": 8.97, "r²SCAN": 6.61}, "level_above_valence_band_eV": {"HSE06": 1.13, "DD-r²SCAN": 2.49, "HISS": 1.75, "r²SCAN": 0.09}, "distance_between_the_minima_u½Å": {"HSE06": 3.1, "DD-r²SCAN": 3.46, "HISS": 3.19, "r²SCAN": 3.15}, "longest_move_of_an_atom_Å": {"HSE06": 0.32, "DD-r²SCAN": 0.34, "HISS": 0.32, "r²SCAN": 0.33}, "part_of_each_relaxation_energy_from_ions_beyond_the_cell_eV": 0.33, "states": [{"charge": 1, "net_spin_μB": 0, "structure_in_HSE06": "One F lies between the sites, with 1 O at 1.40 Å.", "relaxation_is_a_rough_one_from_an_extended_curve_in": "r²SCAN", "relaxation_energy_eV": {"HSE06": 2.35, "DD-r²SCAN": 3.56, "HISS": 3.12, "r²SCAN": 1.32}, "phonon_energy_meV": {"HSE06": 73, "DD-r²SCAN": 82, "HISS": 80, "r²SCAN": 58}, "Huang_Rhys_factor": {"HSE06": 30.0, "DD-r²SCAN": 42.0, "HISS": 38.0, "r²SCAN": 20.0}}, {"charge": 0, "net_spin_μB": 1, "structure_in_HSE06": "One F lies between the sites, with 2 O at 1.94 to 2.36 Å.", "relaxation_energy_eV": {"HSE06": 4.68, "DD-r²SCAN": 5.3, "HISS": 5.14, "r²SCAN": 3.95}, "phonon_energy_meV": {"HSE06": 46, "DD-r²SCAN": 41, "HISS": 45, "r²SCAN": 40}, "Huang_Rhys_factor": {"HSE06": 98.0, "DD-r²SCAN": 120.0, "HISS": 110.0, "r²SCAN": 92.0}}], "electron_capture": {"reaction": "F_i(+1) + e⁻ → F_i(0)", "centre": "attractive", "energy_released_eV": {"HSE06": 6.7, "DD-r²SCAN": 8.09, "HISS": 7.23, "r²SCAN": 6.52}, "barrier_rests_on_an_extended_curve_in": "HSE06, HISS and r²SCAN", "barrier_on_the_curves_eV": {"HSE06": "0.2 to 0.5, by where the extension begins", "HISS": "0.2 to 0.5, by where the extension begins", "r²SCAN": "0.3 to 1.0, by where the extension begins"}, "Marcus's_barrier_eV": {"HSE06": 0.72, "DD-r²SCAN": 0.76, "HISS": 0.58}, "emitted_light_eV": {"HSE06": 2.01, "DD-r²SCAN": 2.79, "HISS": 2.09, "r²SCAN": 2.57}, "its_width_at_0_K_eV": {"HSE06": 1.57, "DD-r²SCAN": 1.69, "HISS": 1.66, "r²SCAN": 1.48}, "doubts_on_the_cross_section": "In DD-r²SCAN the curves cross close to the minimum at which the coupling was taken, where a coupling that is linear in the move vanishes, so the cross-section may be off tenfold or more, mostly by being too small. An attractive centre often captures much faster through its hydrogen-like states.", "direct_multiphonon_cross_section_at_300_K_cm²": {"DD-r²SCAN": 1.3e-17}, "in_HSE06": {"coupling_eV_per_u½Å": 0.04, "coupling_taken_at": "F_i(+1)", "Sommerfeld_factor_at_300_K": 25.0}}, "hole_capture": {"reaction": "F_i(0) + h⁺ → F_i(+1)", "centre": "neutral", "energy_released_eV": {"HSE06": 1.13, "DD-r²SCAN": 2.49, "HISS": 1.75, "r²SCAN": 0.09}, "Marcus's_barrier_eV": {"HSE06": 0.41, "DD-r²SCAN": 0.21, "HISS": 0.34}, "absorbed_light_that_frees_the_carrier_eV": {"HSE06": 5.81, "DD-r²SCAN": 7.79, "HISS": 6.89, "r²SCAN": 4.04}, "direct_multiphonon_cross_section_at_300_K_cm²": {"HSE06": 1.1e-19, "DD-r²SCAN": 7.2e-17, "HISS": 7.1e-19, "r²SCAN": 1.2e-22}, "its_range_among_the_hybrids_in_decades": 2.8, "in_HSE06": {"coupling_eV_per_u½Å": 0.016, "coupling_taken_at": "F_i(+1)", "Sommerfeld_factor_at_300_K": 1.0, "coefficient_at_300_K_cm³_per_s": 6.3e-13, "cross_section_cm²": {"150 K": 2.4e-21, "450 K": 1.3e-18}, "its_activation_energy_near_300_K_eV": 0.17}}, "agreement_between_methods": {"the_level_lies": {"in the gap's lower half": "HSE06, DD-r²SCAN, HISS and r²SCAN"}, "the_electron's_capture_is": {"inverted": "HSE06, DD-r²SCAN, HISS and r²SCAN"}, "the_hole's_capture_is": {"not inverted": "HSE06, DD-r²SCAN, HISS and r²SCAN"}, "range_of_λ_among_the_hybrids_as_percent_of_its_mean": 23}, "atoms_in_HSE06": {"orbital_that_takes_the_carrier": "By Löwdin's projections at x = 0.5 and one k-point, which can make like atoms differ, it has 43% on F1 (mostly p), 42% on O1 (mostly p) and 5% on O2 (mostly p), and 1% on the half of the atoms that is furthest from the defect.", "bonds_and_near_distances_that_change_most_Å_from_+1_to_0": ["O1–F1 1.398 → 1.944", "Si2–O1 1.799 → 1.627", "Si1–O1 1.800 → 1.631", "Si1–O5 1.575 → 1.608", "Si2–O3 1.570 → 1.602", "Si3–O4 1.635 → 1.606"], "columns": "atom | place at x = 0, in Å from the defect's middle | move to x = 1, in Å | moments at x = 0 and 1, in μB | Bader charges likewise", "nearest_atoms": ["F1 | 0.00 0.00 0.00 | -0.29 0.13 -0.03 | 0.00 0.64 | -0.13 -0.32", "O1 | 1.29 0.14 0.51 | 0.28 0.14 -0.02 | 0.00 0.27 | -0.79 -1.45", "O2 | -1.97 -0.22 -1.47 | -0.12 0.01 -0.04 | 0.00 0.05 | -1.66 -1.64", "Si1 | 1.15 1.53 1.65 | 0.03 -0.07 -0.10 | 0.00 0.01 | 3.33 3.35", "Si2 | 2.35 -1.03 -0.35 | -0.03 0.11 0.05 | 0.00 0.01 | 3.33 3.35", "O3 | 3.11 -0.21 -1.45 | 0.04 -0.08 -0.06 | 0.00 0.00 | -1.67 -1.67", "O4 | 3.22 -1.50 0.87 | 0.07 -0.04 -0.07 | 0.00 0.01 | -1.66 -1.67", "O5 | 2.64 1.62 2.13 | -0.07 0.20 0.13 | 0.00 0.01 | -1.66 -1.67", "Si3 | 3.64 -2.94 1.54 | 0.01 -0.01 -0.04 | 0.00 0.00 | 3.35 3.35"]}, "curves_in_HSE06": {"columns": "x | Q in u½Å | the cell's energy in eV above its own minimum, of F_i(+1) | of F_i(0). Brackets mark a point that the curve leaves out, as one charge's electrons are changing their state there or before it, and a dash one that wasn't obtained.", "points": ["-0.52 | -1.61 | 2.650 | –", "-0.40 | -1.25 | 1.441 | –", "-0.28 | -0.88 | 0.628 | –", "-0.19 | -0.58 | 0.247 | (6.588)", "0.00 | 0.00 | 0.000 | 4.353", "0.25 | 0.78 | 0.289 | 2.063", "0.50 | 1.55 | 0.886 | 0.778", "0.75 | 2.33 | 1.506 | 0.168", "1.00 | 3.10 | 2.016 | 0.000", "1.22 | 3.79 | (2.391) | 0.104", "1.54 | 4.79 | (2.912) | 0.548", "1.91 | 5.92 | (3.618) | 1.369", "2.29 | 7.12 | – | 2.627"]}, "host_crystal": {"primitive_cell_Å": ["4.9192 0.0000 0.0000", "-2.4596 4.2602 0.0000", "0.0000 0.0000 5.4160"], "supercell_matrix": [[-2, 1, 0], [-2, -3, 0], [2, 1, 2]], "nearest_image_Å": 13, "means_over_directions_in_r²SCAN": {"optical_permittivity": 2.4, "static_permittivity": 4.5, "mean_longitudinal_optical_phonon_meV": 124}, "masses_of_one_band_and_valley_in_HSE06": {"electron": {"density_of_states": 0.49, "harmonic_mean": 0.49}, "hole": {"density_of_states": 4.2, "harmonic_mean": 3.0}}}, "notes_on_the_results": {"notes_with_values_in_HSE06_unless_they_name_another_method": ["The search for starts, in HSE06 or r²SCAN, met a state well under its own lowest F_i(+1), at this charge or another, in which the host had rearranged further or another defect had formed. That state wasn't taken as a start.", "At the other charge's structure F_i(+1) has a lower electronic state than the one whose values are given: by 0.56 eV in HSE06 (net spin 2 μB), 1.01 eV in DD-r²SCAN (net spin 2 μB) and 0.70 eV in HISS (net spin 2 μB).", "This F_i(0) lies 0.23 eV above the lowest that was found at that charge, and so is metastable. The level between the two charges' lowest states is at 0.90 eV from the valence band's edge.", "A level that involves a strongly relaxed state can depend on the cell. "]}, "run_times": ["HSE06 relaxation and search for lower electronic states in our DFT code, 4 runs (145 atoms): 16 to 23 s each on one H100.", "HSE06 in our DFT code: both charges' relaxations, the points of both curves, and the searches for lower electronic states (145 atoms): 136 s on one H100.", "HSE06 relaxation of the perfect supercell, and band edges in the primitive cell, in our DFT code (144 atoms): 15 s on one H200.", "HSE06 electron–phonon couplings with the band edges in our DFT code (145 atoms): 52 s on one H100.", "DD-r²SCAN in our DFT code: both charges' relaxations, the points of both curves, and the searches for lower electronic states (145 atoms): 378 s on one H100.", "DD-r²SCAN relaxation of the perfect supercell, and band edges in the primitive cell, in our DFT code (144 atoms): 16 s on one H200.", "HISS in our DFT code: both charges' relaxations, the points of both curves, and the searches for lower electronic states (145 atoms): 196 s on one H100.", "HISS relaxation of the perfect supercell, and band edges in the primitive cell, in our DFT code (144 atoms): 24 s on one H200.", "r²SCAN in our DFT code: both charges' relaxations, the points of both curves, and the searches for lower electronic states (145 atoms): 493 s on 32 vCPUs (Intel Xeon).", "r²SCAN relaxation of the perfect supercell, and band edges in the primitive cell, in our DFT code (144 atoms): 10 s on 32 vCPUs (AMD EPYC)."]}